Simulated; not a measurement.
{"formula": "SrSbS2F", "space_group": "P-1", "property": "point defect", "of": {"defect": "Sb vacancy", "site": ["Sb", "2i", 0.2735, 0.5975, 0.6318]}, "method": {"name": "HSE06 supercell at one k-point, with the atoms held where r²SCAN+rVV10 left them after a search in PBEsol, and corrected for its size", "program": "VASP 6.6.1, with our DFT code for the band gap and the permittivities, and pydefect 0.10.1 for the correction"}, "notes": ["Charges from +3 to −3 were calculated, in a supercell of 80 atoms whose images lie 11.7 Å apart. There, at one mean-value k-point, away from Γ, VASP relaxed 45 defect structures with PBEsol, and then, with r²SCAN+rVV10, the best at each charge that the defect held. A relaxation stops, often at its first step in the second functional, once it is predicted to gain under 4 meV more in the first or 8 meV in the second, and that gain is counted. One that runs out of steps may have up to 50 meV left. The size correction (after Kumagai and Oba) uses a static permittivity of 10.0 to 14.3 by axis. Of two sites it is on the one that is lowest at a charge of −3, by 0.10 eV in PBEsol. Its other charges were started only there, and on another site its levels may differ.", "At a charge of −1 or above, the vacancy's holes can bond the anions around it in many ways. So further starting structures brought those anions together, or moved one towards the empty site. The most promising new structures, if any, were also relaxed in r²SCAN+rVV10, and count where it finds them clearly lower. A still lower one isn't ruled out.", "Only the nearest neighbours are listed, so longer bonds may be left out.", "The remaining notes are on the crystal's structure and ground state.", "The gap in r²SCAN+rVV10 is typically 20 to 30% too narrow, by our tests."], "structure": {"cell": {"a": 5.785, "b": 5.857, "c": 13.34, "alpha": 85.58, "beta": 86.12, "gamma": 89.84}, "sites": [["Sr", "2i", 0.2318, 0.4792, 0.106], ["Sr", "2i", 0.2682, 0.0162, 0.8939], ["Sb", "2i", 0.2295, 0.9635, 0.3688], ["Sb", "2i", 0.2735, 0.5975, 0.6318], ["S", "2i", 0.1599, 0.3813, 0.3772], ["S", "2i", 0.2186, 0.9615, 0.1909], ["S", "2i", 0.2809, 0.5278, 0.8093], ["S", "2i", 0.335, 0.0203, 0.6291], ["F", "2i", 0.0001, 0.2489, 0.9993], ["F", "2i", 0.5, 0.2516, 0.9992]], "relaxed_in": "r²SCAN+rVV10", "starting_structure": "a calculated one from the Open Quantum Materials Database"}, "values": {"host_band_gap_eV": 2.06, "stable_charges": null, "transition_levels": [{"charges": "+3/+1", "above_valence_band_eV": null, "below_conduction_band_eV": null}, {"charges": "+1/-1", "above_valence_band_eV": null, "below_conduction_band_eV": null}]}, "ground_state": {"method": "r²SCAN+rVV10", "program": "our DFT code", "energy_above_hull_meV_per_atom": 0, "magnetic_order": "none"}, "notes_on_the_results": {"notes": ["VASP then ran HSE06 on five of the defect's structures and on the perfect cell, with the atoms held. Those are the states that were stable in r²SCAN or might become so, and the hybrid hasn't tested any other charge. The valence-band top is the perfect cell's highest level, moved by r²SCAN's step from its k-point to the true top, and the gap of 2.1 eV is HSE06's by our DFT code. These values leave out spin–orbit coupling, which hardly changes the ground state's gap.", "The study in r²SCAN has these doubts. At a charge of +3, but for the move of the valence-band top to HSE06's, holes are bound hardly more deeply than in the perfect crystal, if at all, and may lie on the host. So that charge isn't counted. Whether a charge more positive than +2 is stable isn't known, since that turns on an energy that this method can't give. Whether a charge more negative than +2 is stable isn't known, since that turns on an energy that this method can't give. The hybrid ran only on its structures, so a level beside a charge of +3 isn't settled here either.", "As the Fermi level rises through the gap, the defect's charge seems to go from +3 to +1, then −1. (+3/+1) isn't settled: at a charge of +2, no state was found that holds its electron, but with a calculated band mass of 0.4 free-electron masses that would be bound too tightly for a hydrogen-like model. Whatever that state's energy, the charges +3 and +1 cross 0.07 eV above the valence-band top and 1.98 eV below the conduction-band bottom. The charge of +1 may not be stable at all, since the state at a charge of +2 may lie lower. (+1/−1) isn't settled, and came out 1.11 eV above the valence-band top and 0.95 eV below the conduction-band bottom. It takes more than one electron at once (negative U), and there the charge 0 lies 0.36 eV higher.", "Counting from the valence-band top, the study from r²SCAN+rVV10's energies, in the same gap, has (+3/+1) unsettled at 0.02 eV; (+1/0) unsettled at 0.81 eV; (0/−1) at 1.12 eV. That study's energy at a charge of 0 isn't plain r²SCAN's, whose self-interaction tends to spread a carrier. The trapped hole's energy is taken from its orbital, as calculated in the same structure without that carrier. Not all of that study's levels are settled.", "At a charge of −1, one S atom nearby moves 1.2 Å towards the site, and then has 1 S at 2.07 Å and 1 Sb at 2.52 Å. At a charge of +1, one S atom nearby moves 1.9 Å towards the site, and then has 2 S at 2.06 to 2.09 Å. At a charge of +3, one S atom nearby moves 2.8 Å, into the empty site, and then has 2 S at 2.03 Å, while one other S atom moves 1.9 Å.", "With self-interaction taken out, the study in r²SCAN traps a hole 1.12 eV from the valence-band top, at a charge of 0. Methods can differ by half an eV or more on such a carrier, even on one structure."], "on_the_method": {"known_error": "This sort of defect wasn't checked systematically, but donors' levels deeper than 0.1 eV were 0.3 eV from measured ones on average, and anion vacancies' 0.5 eV."}}, "run_times": {"this_property": ["Our DFT code, r²SCAN single point (20 atoms, 24 k-points): 19 s on 4 vCPUs (AMD EPYC).", "Our DFT code, r²SCAN single point (20 atoms, 100 k-points): 16 s on 16 vCPUs (AMD EPYC).", "Our DFT code, r²SCAN single point with band energies, 3 runs (20 atoms, 24 k-points): from 8 s (bands at 15 k-points) to 13 s (bands at 70 k-points) on 16 vCPUs (AMD EPYC), summing to 33 s.", "Our DFT code, HSE06 single point with band energies (20 atoms, 24 k-points, bands at 3 k-points): 2.0 min on 32 vCPUs (Intel Xeon).", "Our DFT code, r²SCAN single point with band energies (20 atoms, 50 k-points, bands at 4 k-points): 13 s on 16 vCPUs (Intel Xeon).", "Our DFT code, r²SCAN DFPT Γ-point phonons, permittivity and Born charges with their ground state (20 atoms, 36 k-points, further k-points of its own for the field's response): 4.0 min on 16 vCPUs (Intel Xeon).", "pydefect, finite-size charge corrections, 56 runs: 2 to 6 s each on 4 vCPUs, summing to 2.6 min.", "Its runs, timed or not, include those on the perfect crystal, and the semilocal search for the defect's structures."]}}